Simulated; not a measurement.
{"formula": "NaZnF3", "space_group": "Cmcm", "property": "spin–orbit splittings at the band edges", "method": {"name": "r²SCAN with spin–orbit coupling", "program": "dft", "known_error": "In our tests on 11 semiconductors with no atom heavier than tellurium, r²SCAN's split-off energies were typically 5% under the measured ones (in Carrier and Wei, arXiv:cond-mat/0403409), while its gaps are usually too narrow, and its spin splittings have had only one test against measurement (Sakano et al., arXiv:1205.3005)."}, "notes": ["The bands, and so the gap, were made self-consistent with spin–orbit coupling, with no atom moved.", "The crystal has an inversion, which with time reversal keeps every level twofold, so no band's spins are split.", "Coordinates of k are in the reciprocal axes of the conventional cell.", "The remaining notes are on the crystal's structure and ground state.", "The gap of a halide in r²SCAN is typically 25 to 35% too narrow, by our tests."], "values": {"r²SCAN_gap_without_the_coupling_eV": 5.0, "r²SCAN_gap_with_the_coupling_eV": 5.0, "valence_top_at": "near k = (0.42, 0.08, 0)", "conduction_bottom_at": "Γ", "valence_spin_splitting_meV": 0, "valence_spin_splitting_coefficient_α_eV_Å": 0, "conduction_spin_splitting_meV": 0, "conduction_spin_splitting_coefficient_α_eV_Å": 0}, "structure": {"cell": {"a": 3.034, "b": 10.03, "c": 7.408}, "sites": [["Na", "4c", 0, 0.2541, 0.25], ["Zn", "4a", 0, 0, 0], ["F", "4c", 0, 0.9229, 0.25], ["F", "8f", 0, 0.3697, 0.5598]], "relaxed_in": "r²SCAN", "starting_structure": "a calculated one from the Materials Cloud three-dimensional crystals database, as copied in the data set Massive Atomic Diversity"}, "ground_state": {"method": "r²SCAN", "program": "dft", "energy_above_hull_meV_per_atom": 13, "magnetic_order": "none"}, "notes_on_the_results": {"notes": ["Without the coupling, neither edge is a threefold level that lies clear of the other bands, so no split-off energy is given.", "The remaining notes are on the crystal's structure and ground state.", "The crystal lies 13 meV per atom above another structure of this formula, a measured one (COD 1546378) in space group Pnma."]}, "run_times": {"this_property": ["r²SCAN+SOC single point with band energies (10 atoms, 96 k-points, with a search for the band edges over many further k-points): 8 s on 16 vCPUs (AMD EPYC)."]}}